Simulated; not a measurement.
{"formula": "NdB4", "space_group": "P4/mbm", "property": "relaxed structure and ground state", "method": {"name": "r²SCAN+D3", "program": "our DFT code", "in_general": "The crystal is relaxed with density functional theory in our DFT code, a plane-wave PAW code, using r²SCAN+D3, with spin. That is r²SCAN, a meta-GGA functional, with the D3(BJ) correction for dispersion forces. DFT starts from a learned potential's guess (PET-MAD or PET-OMat) where that lies near the starting structure, and from the starting structure too where the guess goes far. A few collinear magnetic orders are tried wherever a moment survives, and the relaxation keeps the starting symmetry unless such an order lowers it. All this is at 0 K, for perfectly ordered crystals, without zero-point energy, spin–orbit coupling or a Hubbard U. D3 adds an attraction between pairs of atoms, whose strength goes by their elements and their numbers of neighbours. It is used with Becke–Johnson damping and without its three-body term. D4 has one, but its pair terms differ too, since they depend on charges and have other fitted numbers. In the binding between layers, chains or molecules, that difference outweighed the triples in about half of 38 crystals that we compared. For some elements the pairs' strength can change abruptly with the number of neighbours, which put steps of up to 75 meV per atom in the energies of their measured crystals as we scaled the cells. Such steps turned up with Cr, Mn, Fe, Co, Ni, Ge, Mo, Tc, Ru, Pd, In, Sn, W, Re, Tl and Pb, though seldom with some of them.", "caveats": ["Holding 4f in the core leaves false steps in formation energy. Beyond La's own error against measurement, our sesquioxides in plain r²SCAN are bound too weakly by 0.4 eV for each Pr, 0.25 for Nd and 0.1 for Sm, and too strongly by up to 0.1 for Tb to Er and 0.2 for Tm.", "The steps are smaller in alloys. The energy above competing phases mostly cancels these steps. A frozen 4f shell overstates the lanthanides' contraction. In our r²SCAN tests against measured cells, insulators' volumes were typically 2% too large with Pr or Nd and 1 to 2% too small with Dy to Tm, against 0.5% too large with Y, La or Lu.", "Our PAW files hold the 4f electrons of Nd in the core, as those of a trivalent ion, so its 4f moments and levels are left out unless a method treats that shell by name."]}, "notes": ["Nd is calculated as trivalent, with its 4f electrons held in the core, so their moment and levels are left out. Its PAW file is pslibrary's, regenerated by Quantum ESPRESSO 7.5's atomic code with an added f projector that was set by agreement with VASP.", "Holding 4f in the core leaves false steps in formation energy. Beyond La's own error against measurement, our sesquioxides in plain r²SCAN are bound too weakly by 0.4 eV for each Pr, 0.25 for Nd and 0.1 for Sm, and too strongly by up to 0.1 for Tb to Er and 0.2 for Tm. Gd's and Lu's, with 4f in the valence, are 0.15 and 0.2 too weak on that scale. The steps are smaller in alloys. The energy above competing phases mostly cancels these steps. A frozen 4f shell overstates the lanthanides' contraction. In our r²SCAN tests against measured cells, insulators' volumes were typically 2% too large with Pr or Nd and 1 to 2% too small with Dy to Tm, against 0.5% too large with Y, La or Lu."], "structure": {"cell": {"a": 7.213, "c": 4.105}, "sites": [["Nd", "4g", 0.1824, 0.6824, 0], ["B", "4e", 0, 0, 0.2051], ["B", "4h", 0.4117, 0.9117, 0.5], ["B", "8j", 0.0389, 0.1739, 0.5]], "relaxed_in": "r²SCAN+D3", "starting_structure": "a measured one from the Crystallography Open Database", "before_relaxation": {"space_group": "P4/mbm", "cell": {"a": 7.178, "c": 4.1}, "sites": [["Nd", "4g", 0.1831, 0.6831, 0], ["B", "4e", 0, 0, 0.2053], ["B", "4h", 0.4114, 0.9114, 0.5], ["B", "8j", 0.0392, 0.1749, 0.5]]}}, "values": {"volume_Å3_per_atom": 10.68, "density_g_per_cm3": 5.83, "formation_energy_eV_per_atom": -0.646, "band_gap_eV": 0.0, "magnetic_order_without_4f_moments": "none"}, "measured": ["Measured at an unlisted temperature: a = 7.178 Å and c = 4.100 Å (Journal of Alloys and Compounds 316, 4, 2001; COD 1511491). The relaxed volume is 1.1% larger. In the measured cell, the relaxed fractional coordinates put every atom within 0.01 Å of its measured place."], "notes_on_the_results": {"notes": ["Relaxed NdB₄: space group P4/mbm, 20 atoms in the primitive cell, 10.68 Å³ per atom, 5.83 g/cm³", "Neighbours: Nd has 18 B at 2.77 to 3.11 Å and 5 Nd (1 at 3.72 and 4 at 3.74 Å). B1 has 5 B (1 at 1.68 and 4 at 1.77 Å) and 4 Nd at 2.77 Å. B2 has 3 B (2 at 1.75 and 1 at 1.80 Å) and 6 Nd (4 at 2.91 and 2 at 3.11 Å). B3 has 5 B (1 at 1.75, 2 at 1.77 and 2 at 1.82 Å) and 4 Nd (2 at 2.80 and 2 at 2.87 Å).", "Formation energy: −0.646 eV per atom, from double hcp Nd (space group P6_3/mmc) and α-rhombohedral B (space group R-3m).", "Magnetism: no moments survive from a start with parallel spins. Nd's 4f moment is left out, since its 4f electrons are held in the core.", "Band gap (r²SCAN+D3): none, so it is a metal. Its electrons could fill whole bands, but these overlap the next by at least 0.75 eV. The density of states at the Fermi level, averaged over about 0.1 eV, is 0.09 per eV per atom."]}, "run_times": {"this_calculation": ["The learned potential PET-OMat, first guess at the structure, which DFT may not use (20 atoms): 8 s on 4 vCPUs (AMD EPYC).", "Our DFT code, r²SCAN+D3 single point, 4 runs (20 atoms): from 6 s (160 k-points, light settings) to 11 s (400 k-points) on 4 vCPUs (AMD EPYC), summing to 36 s.", "Our DFT code, r²SCAN+D3 relaxation (20 atoms, 180 k-points, 5 steps): 13 s on 16 vCPUs (Intel Xeon).", "Our DFT code, r²SCAN+D3 single point with band energies (20 atoms, 216 k-points, bands at 128 k-points): 7 s on 16 vCPUs (AMD EPYC).", "s-dftd3, D3 dispersion energies at several volumes (20 atoms): 1 s on 4 vCPUs (Intel Xeon).", "Together these used 8.3 vCPU-minutes."]}}